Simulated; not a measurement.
{"formula": "Zr4Ni3Rh", "space_group": "Pmm2", "property": "plasma frequency and Fermi velocity", "method": {"name": "r²SCAN", "program": "The DFT code and BoltzTraP2 26.3.1", "known_error": "In our tests on 28 metals, its plasma frequencies missed the measured ones by 13% in the median and were mostly too high, most of all in the magnets Fe and FeSn, at 1.7 and 2.6 times the measured."}, "notes": ["BoltzTraP2 interpolated the bands from 660 irreducible k-points. The sums over the Fermi surface are at 300 K, without spin–orbit coupling. The plasma frequency is Drude's, unscreened. All electrons are taken to have one mean free path λ, which isn't calculated. Correlations that make electrons heavier are left out."], "structure": {"cell": {"a": 3.305, "b": 4.094, "c": 10.041}, "sites": [["Zr", "1a", 0, 0, 0], ["Zr", "1b", 0, 0.5, 0.285], ["Zr", "1c", 0.5, 0, 0.503], ["Zr", "1d", 0.5, 0.5, 0.7767], ["Ni", "1a", 0, 0, 0.7217], ["Ni", "1b", 0, 0.5, 0.5585], ["Ni", "1c", 0.5, 0, 0.2344], ["Rh", "1d", 0.5, 0.5, 0.0536]], "relaxed_in": "r²SCAN", "starting_structure": "a calculated one from the Alexandria database"}, "values": {"plasma_frequency_eV": 3.36, "rms_fermi_velocity_1e5_m_per_s": 3.23, "resistivity_times_mean_free_path_1e-16_ohm_m2": 15.7, "lowest_plasma_frequency_eV": 3.04, "highest_plasma_frequency_eV": 3.53, "resistivity_times_mean_free_path_along_best_axis_1e-16_ohm_m2": 13.8, "resistivity_times_mean_free_path_along_worst_axis_1e-16_ohm_m2": 18.1}, "ground_state": {"method": "r²SCAN", "program": "dft", "energy_above_hull_meV_per_atom": 11, "magnetic_order": "none"}, "notes_on_the_results": {"notes": ["The plasma frequency is 3.53 eV along a, 3.48 along b and 3.04 along c, with a root mean square of 3.36. On their own k-mesh, these sums have 0.70 states per eV and atom at the Fermi level.", "The resistivity times λ is 13.8 × 10⁻¹⁶ Ω m² along a, 15.7 along b and 18.1 along c, with a harmonic mean of 15.7."]}, "run_times": {"this_property": ["r²SCAN single point with band energies (8 atoms, 324 k-points, bands at 112 k-points): 26 s on 4 vCPUs (AMD EPYC).", "r²SCAN single point with band energies, 4 runs (8 atoms, 324 k-points): from 13 s (bands at 264 k-points) to 24 s (bands at 660 k-points) on 16 vCPUs (AMD EPYC), summing to 78 s.", "BoltzTraP2, band interpolation and Boltzmann transport, 3 runs (8 atoms, 8 bands): from 3 s (112 irreducible k-points) to 6 s (264 irreducible k-points) on 4 vCPUs (AMD EPYC), summing to 14 s.", "Together these used 23 vCPU-minutes."]}}